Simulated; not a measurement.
{"material": "amorphous SiO₂/largely crystalline HfO₂ with an oxide layer of 50% Dy and 50% La", "family": "dipole layers between amorphous silica and largely crystalline hafnia", "design": {"dopant": "La", "codopant": "Dy", "share": 50}, "added_cations_1e14_per_cm2": {"Dy": 3.63, "La": 3.63}, "method": "Learned potentials made this structure. NEP89 quenched the two films, and PET-MAD relaxed them, and then, with every mass set to 25 u, melted the middle of the stack at 5000 K, held it at 3200 K for 4.5 ps, cooled it to 1400 K in 9 ps and then to 100 K, and relaxed it. r²SCAN in our DFT code at 500 eV (PAW, Γ point, dipole correction) then relaxed it for up to 12 steps, towards 0.12 eV/Å. Atoms tagged 0 stayed where the potentials put them, and those tagged 2 moved as one body. The undoped stacks' and crystalline oxides' values were calculated beforehand in our DFT code, with the same PAW files. A threshold shift is the vacuum step of a blank, which is the same stack with a layer of HfO₂, less this stack's. The learned potential is poor for open 4f shells, so it melted Y in place of Dy, and only the DFT relaxation tells the two apart. There Dy is trivalent, with its 4f electrons held in the core, so their levels are left out of the gap.", "check_against_measurements": "This method missed its check: for six elements, differences between mean shifts were 0.32 V off, where 0.25 was allowed and predicting no change gives 0.44. That supports a large change's direction, and not its size. The other quantities are unchecked. Measured with Dy alone, in other stacks: about −0.25 V from a 1 nm cap, of which an unknown share reached the interface (Van Elshocht et al., Journal of Vacuum Science and Technology B 27, 209, 2009).", "limits": "There is no silicon channel, gate metal or fixed charge, and the layer was put at the interface by hand. The potentials have no explicit long-range electrostatics. PET-MAD's energies favour large dipoles more than r²SCAN's do, so it probably exaggerates differences between layers. The slab's free faces can set its gap. The melt's height is fixed by an assumed volume for each oxide, which the added thickness mostly repeats.", "note": "This is one small glass. Its step scatters from glass to glass by 0.6 to 1.2 V, depending on the layer, so only the mean of many is a prediction. A state's shares are as our DFT code divides it among the atoms, and another division would give other shares.", "caution": "Some of these results are doubtful; see the notes after them.", "zero_of_the_shifts": "The blank only adds HfO₂ to HfO₂, which should shift nothing, yet its vacuum step lies 0.26 ± 0.05 V from that of the stack with no layer, for an unknown cause. So the zero of these shifts is unsure by about that much, and those from the blank were mostly more negative than the measured ones.", "threshold_shift_of_all_cells_V": {"mean": -0.479, "standard_error": 0.073, "cells": 128, "mean_from_the_stack_with_no_layer": -0.215}, "r2SCAN": {"vacuum_step_hafnia_less_silica_eV": -1.389, "slab_gap_eV": 4.106, "highest_filled_state_shares": {"Si": 0.0, "O": 0.95, "Hf": 0.05, "Dy": 0.0, "La": 0.0}, "lowest_empty_state_shares": {"Si": 0.01, "O": 0.44, "Hf": 0.4, "Dy": 0.01, "La": 0.14}, "threshold_shift_V": -0.693, "largest_force_left_eV_per_angstrom": 0.075, "dopants": {"Dy": {"effective_coordination_number": 4.31, "oxygen_bond_angstrom": 2.209, "share_of_its_oxygens_on_Si": 0.69, "share_of_its_oxygens_on_Hf": 0.31}, "La": {"effective_coordination_number": 5.89, "oxygen_bond_angstrom": 2.437, "share_of_its_oxygens_on_Si": 0.15, "share_of_its_oxygens_on_Hf": 0.85}}, "Si_O_Si_bridges": 41, "oxygens_on_one_Si": 14, "O_O_bonds": 0}, "structure_from_the_learned_potentials": {"cell_angstrom": [10.5, 10.5, 29.0], "elements": "Si Si Si O O Si O Si O O O O O Si O Si O Si O O O Si O O Si O O O O O Si Si Si O Si Si O Si O O O O Si O Si O O O O O Si Si O O O Si Si O O O Si O O Si O O O O O O O O Hf O O O Hf O O O O O O O O O O O Hf Hf O O O O Hf O Hf Hf Hf Hf Hf O O O O Hf O Hf O Hf Hf O O O O Hf O O Hf O Hf Hf Hf O O Hf Hf O Hf Hf O O O O Hf O O O O O O O O O Dy O La La O O O O La Dy O O O O La Dy O Dy O O", "tags": "10000010011110101010001000001111110011000001101000111111111011110110100012221221221222211111122111212121121212221121112221122111221221211122122111111111111111111111", "positions_angstrom": [[3.624, 5.892, 11.742], [4.351, 6.326, 8.626], [2.448, 8.462, 7.777], [2.838, 4.144, 5.937], [7.627, 9.33, 5.079], [5.653, 1.527, 7.527], [5.16, 0.765, 8.818], [7.677, 0.293, 5.774], [6.146, 0.677, 6.207], [0.579, 3.998, 12.778], [8.42, 5.459, 12.036], [3.828, 6.226, 10.167], [2.421, 6.867, 12.313], [7.079, 5.138, 5.88], [4.854, 9.439, 10.639], [1.261, 4.443, 6.187], [1.26, 3.636, 10.216], [0.442, 7.311, 6.128], [3.113, 0.682, 10.365], [1.574, 8.473, 6.394], [0.241, 3.421, 5.386], [9.214, 2.897, 5.702], [2.563, 1.7, 19.386], [8.537, 1.519, 5.043], [8.112, 7.9, 5.71], [5.745, 7.101, 8.468], [7.882, 7.853, 7.33], [10.353, 6.924, 7.579], [9.296, 4.216, 9.665], [9.266, 10.093, 11.916], [0.091, 7.55, 9.093], [9.633, 10.214, 10.352], [6.805, 9.424, 14.384], [0.428, 6.159, 9.88], [7.291, 6.694, 8.32], [4.309, 4.074, 6.616], [4.211, 0.484, 12.88], [5.426, 10.354, 11.912], [3.362, 9.729, 8.125], [4.557, 2.524, 6.928], [8.149, 4.062, 5.318], [8.451, 0.153, 7.192], [8.473, 1.536, 8.06], [9.588, 8.708, 9.661], [4.098, 10.288, 9.458], [7.405, 5.312, 7.471], [1.492, 8.368, 9.065], [3.285, 7.091, 7.692], [7.002, 2.208, 8.13], [9.685, 7.836, 5.275], [2.087, 8.148, 13.257], [8.136, 5.047, 10.515], [8.037, 6.498, 9.704], [3.129, 4.249, 11.874], [6.229, 1.145, 11.472], [10.499, 3.465, 14.203], [1.865, 0.423, 11.344], [8.89, 0.91, 9.515], [9.939, 1.801, 17.745], [4.376, 4.826, 8.05], [1.674, 3.433, 11.746], [5.001, 5.864, 12.537], [1.815, 1.846, 12.16], [0.33, 4.617, 9.305], [0.984, 4.418, 7.807], [10.093, 1.851, 14.265], [9.144, 4.205, 14.662], [9.368, 2.627, 7.3], [0.026, 0.919, 20.291], [7.318, 6.586, 5.145], [1.026, 5.926, 5.549], [5.529, 4.662, 5.69], [1.844, 10.392, 19.963], [3.83, 6.356, 22.134], [6.317, 1.11, 23.893], [3.83, 9.855, 22.136], [6.425, 2.73, 19.861], [6.36, 6.356, 21.937], [1.113, 6.352, 21.958], [4.807, 4.34, 20.294], [6.316, 4.607, 23.891], [3.518, 1.102, 23.954], [9.597, 9.141, 16.393], [8.757, 8.104, 23.957], [1.072, 4.602, 23.914], [6.317, 8.112, 23.887], [9.087, 2.849, 22.142], [8.722, 6.338, 18.986], [3.723, 7.506, 18.698], [5.862, 4.389, 17.159], [2.805, 7.725, 16.91], [2.442, 5.942, 19.076], [3.823, 4.456, 17.255], [6.359, 9.863, 21.933], [2.369, 6.353, 23.537], [7.366, 7.954, 14.738], [0.259, 6.475, 19.547], [10.236, 2.78, 19.477], [10.204, 1.101, 22.437], [3.658, 10.311, 14.613], [7.61, 9.854, 23.521], [4.627, 9.732, 18.207], [1.114, 9.854, 21.956], [5.593, 10.026, 15.397], [6.469, 2.53, 16.32], [2.369, 2.852, 23.537], [7.42, 8.484, 19.125], [10.202, 4.601, 22.439], [6.933, 0.523, 18.402], [7.61, 6.354, 23.524], [2.369, 9.853, 23.538], [9.086, 9.852, 22.14], [10.328, 8.223, 20.28], [1.12, 10.02, 18.074], [6.362, 2.852, 21.934], [3.278, 3.64, 19.109], [3.705, 1.24, 16.068], [8.323, 2.342, 19.74], [7.61, 2.85, 23.523], [3.517, 8.103, 23.953], [4.948, 4.606, 22.418], [5.396, 0.93, 17.112], [6.829, 6.513, 19.696], [1.114, 2.847, 21.955], [3.832, 2.854, 22.138], [1.074, 8.736, 16.479], [5.919, 9.763, 19.714], [6.468, 3.531, 13.403], [4.947, 8.107, 22.415], [4.95, 1.105, 22.417], [5.576, 6.511, 18.124], [1.073, 8.104, 23.914], [8.756, 4.6, 23.955], [2.652, 8.634, 19.861], [10.203, 8.103, 22.439], [10.289, 4.645, 20.315], [5.276, 1.085, 20.396], [5.188, 7.91, 20.285], [1.074, 1.105, 23.914], [8.76, 1.1, 23.956], [6.874, 5.403, 15.822], [9.087, 6.353, 22.145], [3.516, 4.605, 23.952], [1.327, 3.707, 18.239], [6.946, 5.711, 13.528], [4.963, 2.584, 18.339], [8.354, 7.059, 16.737], [1.43, 1.758, 16.689], [6.182, 9.295, 12.89], [1.781, 9.632, 12.437], [1.224, 3.651, 15.261], [1.625, 10.307, 15.246], [9.148, 10.208, 18.651], [5.466, 3.143, 11.591], [7.91, 0.114, 14.482], [0.669, 0.251, 10.322], [0.819, 7.991, 14.296], [3.401, 8.406, 14.155], [1.904, 5.448, 16.536], [9.998, 10.119, 13.885], [6.74, 4.25, 10.407], [7.786, 2.419, 14.603], [6.94, 4.474, 18.83], [0.272, 6.912, 17.435]]}, "structure_after_r2SCAN": {"cell_angstrom": [10.5, 10.5, 29.0], "elements": "Si Si Si O O Si O Si O O O O O Si O Si O Si O O O Si O O Si O O O O O Si Si Si O Si Si O Si O O O O Si O Si O O O O O Si Si O O O Si Si O O O Si O O Si O O O O O O O O Hf O O O Hf O O O O O O O O O O O Hf Hf O O O O Hf O Hf Hf Hf Hf Hf O O O O Hf O Hf O Hf Hf O O O O Hf O O Hf O Hf Hf Hf O O Hf Hf O Hf Hf O O O O Hf O O O O O O O O O Dy O La La O O O O La Dy O O O O La Dy O Dy O O", "tags": "10000010011110101010001000001111110011000001101000111111111011110110100012221221221222211111122111212121121212221121112221122111221221211122122111111111111111111111", "positions_angstrom": [[3.578, 5.867, 11.698], [4.351, 6.326, 8.626], [2.448, 8.462, 7.777], [2.838, 4.144, 5.937], [7.627, 9.33, 5.079], [5.653, 1.527, 7.527], [5.216, 0.706, 8.787], [7.677, 0.293, 5.774], [6.146, 0.677, 6.207], [0.629, 4.062, 12.689], [8.486, 5.51, 12.024], [3.835, 6.234, 10.152], [2.364, 6.83, 12.223], [7.079, 5.138, 5.88], [4.875, 9.467, 10.642], [1.261, 4.443, 6.187], [1.273, 3.616, 10.155], [0.442, 7.311, 6.128], [3.171, 0.749, 10.316], [1.574, 8.473, 6.394], [0.241, 3.421, 5.386], [9.214, 2.897, 5.702], [2.789, 1.769, 19.164], [8.537, 1.519, 5.043], [8.112, 7.9, 5.71], [5.745, 7.101, 8.468], [7.882, 7.853, 7.33], [10.353, 6.924, 7.579], [9.297, 4.21, 9.671], [9.435, 10.181, 11.898], [0.091, 7.547, 9.093], [9.692, 10.246, 10.313], [7.098, 9.536, 14.241], [0.422, 6.152, 9.877], [7.291, 6.694, 8.32], [4.309, 4.074, 6.616], [4.348, 0.545, 12.862], [5.525, 10.424, 11.844], [3.362, 9.729, 8.125], [4.557, 2.524, 6.928], [8.149, 4.062, 5.318], [8.451, 0.153, 7.192], [8.473, 1.536, 8.06], [9.609, 8.725, 9.658], [4.122, 10.291, 9.442], [7.405, 5.312, 7.471], [1.505, 8.343, 9.07], [3.285, 7.091, 7.692], [7.002, 2.208, 8.13], [9.685, 7.836, 5.275], [2.176, 8.194, 13.092], [8.172, 5.086, 10.511], [8.078, 6.526, 9.686], [3.156, 4.212, 11.804], [6.28, 1.223, 11.354], [10.815, 3.601, 14.214], [1.88, 0.446, 11.221], [8.894, 0.93, 9.514], [10.3, 1.893, 17.586], [4.376, 4.826, 8.05], [1.696, 3.419, 11.674], [4.912, 5.875, 12.559], [1.79, 1.835, 12.091], [0.326, 4.616, 9.291], [0.984, 4.418, 7.807], [10.336, 2.017, 14.294], [9.582, 4.429, 14.859], [9.368, 2.627, 7.3], [0.302, 0.972, 20.113], [7.318, 6.586, 5.145], [1.026, 5.926, 5.549], [5.529, 4.662, 5.69], [2.12, 10.445, 19.769], [4.184, 6.419, 21.942], [6.672, 1.173, 23.702], [4.184, 9.919, 21.944], [6.804, 2.744, 19.657], [6.714, 6.42, 21.745], [1.467, 6.415, 21.766], [5.073, 4.397, 20.102], [6.671, 4.67, 23.699], [3.872, 1.165, 23.762], [9.875, 9.193, 16.213], [9.111, 8.167, 23.765], [1.426, 4.666, 23.722], [6.672, 8.176, 23.695], [9.441, 2.912, 21.95], [9.076, 6.494, 18.552], [4.138, 7.678, 18.434], [6.194, 4.468, 17.034], [3.202, 7.946, 16.637], [2.748, 6.198, 18.804], [4.193, 4.572, 17.109], [6.713, 9.926, 21.741], [2.723, 6.416, 23.345], [7.697, 8.058, 14.518], [0.64, 6.534, 19.272], [10.639, 2.857, 19.3], [10.559, 1.164, 22.245], [3.938, 10.24, 14.571], [7.964, 9.917, 23.33], [5.094, 9.739, 17.967], [1.468, 9.917, 21.764], [5.891, 10.017, 15.295], [6.813, 2.603, 16.196], [2.723, 2.915, 23.345], [7.826, 8.656, 19.208], [10.556, 4.664, 22.248], [7.242, 0.735, 18.38], [7.964, 6.417, 23.332], [2.723, 9.916, 23.346], [9.441, 9.915, 21.948], [10.772, 8.284, 20.036], [1.414, 10.084, 17.882], [6.716, 2.915, 21.742], [3.628, 3.674, 18.929], [4.018, 1.218, 15.995], [8.715, 2.543, 19.563], [7.964, 2.913, 23.331], [3.871, 8.166, 23.761], [5.302, 4.669, 22.226], [5.748, 0.974, 16.955], [7.23, 6.667, 19.452], [1.468, 2.91, 21.763], [4.187, 2.918, 21.946], [1.365, 8.81, 16.313], [6.247, 9.853, 19.602], [6.639, 3.666, 13.307], [5.302, 8.17, 22.224], [5.304, 1.169, 22.225], [5.97, 6.631, 17.905], [1.427, 8.168, 23.722], [9.11, 4.663, 23.763], [3.151, 8.842, 19.635], [10.557, 8.167, 22.247], [10.628, 4.755, 20.102], [5.536, 1.164, 20.22], [5.536, 7.962, 20.083], [1.428, 1.168, 23.722], [9.114, 1.163, 23.764], [7.083, 5.41, 15.557], [9.441, 6.416, 21.953], [3.87, 4.668, 23.76], [1.701, 3.857, 18.031], [6.902, 5.912, 13.363], [5.279, 2.645, 18.15], [8.945, 6.803, 16.2], [1.771, 1.843, 16.522], [6.38, 9.404, 12.782], [1.832, 9.628, 12.251], [1.703, 3.739, 15.035], [1.9, 10.383, 15.066], [9.457, 10.246, 18.437], [5.512, 3.19, 11.602], [8.128, 0.294, 14.372], [0.727, 0.28, 10.147], [0.974, 8.069, 14.203], [3.57, 8.422, 13.864], [2.38, 5.578, 16.29], [10.229, 10.269, 13.859], [6.736, 4.361, 10.42], [8.068, 2.671, 14.494], [7.252, 4.558, 18.701], [0.704, 6.957, 17.136]]}, "notes_on_the_results": {"known_limit": "Where our DFT code holds a lanthanide's 4f shell in the core, it uses pslibrary's PAW files with an added f projector. That projector was set by agreement with VASP, so a repeat in VASP isn't wholly independent. "}, "run_times": ["melt and quench of 2 cells with the learned potential PET-MAD, 64 runs (164 atoms): 2,774 to 5,912 s each on 4 vCPUs (AMD EPYC, Intel Xeon).", "r²SCAN relaxation in our DFT code, 128 runs (164 atoms): 111 to 2,070 s each on 16 vCPUs (AMD EPYC, Intel Xeon).", "HSE06 single point in our DFT code, 4 runs (164 atoms): 469 to 1,177 s each on 16 vCPUs (AMD EPYC, Intel Xeon)."]}